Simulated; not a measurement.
{"formula": "Sb4Te3", "space_group": "R-3m", "property": "thermal expansion", "method": {"name": "the quasi-harmonic approximation to first order (Grüneisen's relation), by finite displacements in r²SCAN+rVV10", "program": "The DFT code for the forces and stresses, with our own scripts for the phonons and their sums", "known_error": "In our test of r²SCAN+rVV10 on four simple layered crystals, none of them a halide, a metal or a magnet, the mean coefficient was up to 15% from the measured one, and an axis's up to a third."}, "notes": ["The modes and the stiffness are kept as at 0 K, so above 300 K a real crystal's coefficient usually rises further than these do.", "The full quasi-harmonic approximation, which lets the crystal soften as it swells, is no surer than the first order. Here the full approximation takes each frequency as a straight line in the strain. In our test on seven cubic crystals, a fifth to a third of its rise over the first-order value came from that simplification.", "The listed modes are at the volume of 0 K, and their Grüneisen parameters are for pressure from all sides. A single mode's is less sure than a group's, above all at a low frequency.", "In a metal the axes are much less sure than their mean.", "Left out are defects, melting and other changes of phase, and any anharmonicity beyond the modes' shift with strain.", "A mean coefficient is over the directions, and at one temperature unless a range is named. The bulk moduli are Reuss's bound. Those at 0 and 300 K are the static lattice's at those temperatures' volumes, so they have only the softening that comes from swelling. The modes are grouped by frequency, and their Grüneisen parameters are weighted by heat capacity. Those, the thermal pressures and any compliances are at the volume of 0 K with zero-point motion, and the mean coefficient is the thermal pressure over three times the modulus there.", "Wavevectors q are in the reciprocal axes of the conventional cell.", "The values leave out spin–orbit coupling.", "The remaining notes are on the crystal's structure and ground state.", "The ground state's two gaps alone don't show whether spin–orbit coupling has inverted the bands."], "caution": "Some of these results are doubtful; see the notes after them.", "values": {"mean_linear_expansion_at_300_K_1e-6_per_K": 15.2, "expansion_by_axis_at_300_K_1e-6_per_K": {"a": 9.4, "b": 9.4, "c": 27}, "thermal_pressure_by_axis_at_300_K_MPa_per_K": {"a": 1.6, "b": 1.6, "c": 1.3}, "compliances_at_0_K_per_TPa": {"S11 + S12": 13.9, "S13": -9.86, "S33": 44.2}, "mean_linear_expansion_by_temperature_1e-6_per_K": {"100 K": 14.0, "200 K": 15.0, "300 K": 15.2, "400 K": 15.3, "500 K": 15.2, "700 K": null, "1000 K": null, "1300 K": null}, "mean_linear_expansion_from_300_to_1000_K_1e-6_per_K": null, "fully_quasi_harmonic_expansion_at_300_K_1e-6_per_K": 18.7, "electrons_part_of_expansion_1e-6_per_K": -0.1, "mean_gruneisen_parameter_at_300_K": 1.1, "mean_frequency_by_third_of_the_modes_cm-1": {"lowest": 50, "middle": 89, "highest": 135}, "gruneisen_parameter_by_third_of_the_modes": {"lowest": 1.6, "middle": 1.4, "highest": 0.4}, "part_of_mean_expansion_by_third_of_the_modes_1e-6_per_K": {"lowest": 7.4, "middle": 6.2, "highest": 1.7}, "thermal_pressure_at_300_K_MPa_per_K": 1.4, "zero_point_swelling_percent_of_volume": 0.24, "volume_at_300_K_Å3_per_atom": 32.64, "density_at_300_K_g_per_cm3": 6.32, "static_bulk_modulus_GPa": 31, "bulk_modulus_at_0_K_GPa": 31, "bulk_modulus_at_300_K_GPa": 26, "heat_capacity_at_constant_pressure_at_300_K_J_per_K_mol_atoms": 24.9, "specific_heat_at_300_K_J_per_g_K": 0.2, "electrons_part_of_heat_capacity_J_per_K_mol_atoms": 0.1, "calculated_wavevectors": [{"at": "Γ", "modes_as_cm-1_and_gruneisen_parameter": [[30, 6.2], [30, 6.2], [41, 8.6], [46, 1.2], [46, 1.2], [65, 1.4], [86, 2.0], [86, 2.0], [101, 0.6], [101, 0.6], [104, 0.2], [104, 0.2], [112, 0.5], [149, -0.1], [150, 0.0], [150, 0.0], [164, -0.1], [176, -0.17]]}, {"at": "q = (1/7, 0, 1)", "modes_as_cm-1_and_gruneisen_parameter": [[19, 2.1], [19, -0.5], [25, 1.6], [38, 4.1], [47, 5.3], [48, 1.4], [48, 2.9], [60, 1.4], [63, 1.7], [87, 1.7], [88, 1.9], [98, 0.8], [101, 0.7], [105, 0.6], [115, 0.5], [124, 0.1], [142, 0.0], [147, 0.1], [151, 0.1], [157, 0.1], [167, 0.0]]}, {"at": "q = (0, 2/7, 1)", "modes_as_cm-1_and_gruneisen_parameter": [[34, 2.5], [37, 0.0], [44, 3.8], [47, 1.2], [49, 2.3], [54, 1.1], [68, 1.1], [72, 1.4], [73, 1.3], [84, 2.2], [86, 2.2], [97, 1.1], [98, 1.0], [105, 0.7], [112, 0.7], [121, 0.6], [133, 0.3], [143, 0.2], [145, 0.3], [147, 0.2], [161, 0.1]]}, {"at": "q = (3/7, 0, 0)", "modes_as_cm-1_and_gruneisen_parameter": [[38, 1.4], [46, -0.1], [54, 3.1], [56, 2.0], [59, 1.6], [62, 0.8], [68, 0.1], [76, 1.4], [79, 0.9], [85, 2.4], [87, 1.9], [96, 1.1], [100, 1.2], [101, 0.7], [105, 1.0], [111, 0.8], [128, 0.6], [138, 0.4], [140, 0.3], [148, 0.1], [160, 0.2]]}, {"at": "q = (1/7, 1/7, 0)", "modes_as_cm-1_and_gruneisen_parameter": [[29, 0.0], [34, 3.3], [40, 0.5], [44, 3.2], [50, 2.3], [56, 1.1], [64, 1.6], [65, 1.8], [69, 1.1], [78, 3.4], [91, 1.3], [97, 0.8], [101, 1.2], [101, 0.7], [113, 0.5], [134, 0.1], [135, 0.2], [141, 0.3], [142, 0.2], [152, 0.3], [157, 0.1]]}, {"at": "q = (2/7, 1/7, 1)", "modes_as_cm-1_and_gruneisen_parameter": [[41, 1.2], [42, 0.6], [51, 3.4], [58, 1.4], [60, 0.9], [63, 0.9], [68, 0.6], [74, 1.4], [76, 1.0], [82, 2.8], [87, 2.0], [97, 0.8], [103, 0.9], [105, 0.9], [110, 0.8], [115, 0.8], [127, 0.3], [139, 0.4], [140, 0.2], [145, 0.3], [154, 0.2]]}, {"at": "q = (1/7, 3/7, 1)", "modes_as_cm-1_and_gruneisen_parameter": [[38, 2.3], [50, 0.1], [61, 1.0], [62, 2.4], [64, 1.2], [65, 0.7], [70, 0.7], [75, 1.4], [78, 0.8], [85, 2.4], [88, 1.6], [93, 1.2], [102, 1.3], [105, 0.7], [107, 0.9], [109, 0.8], [125, 0.5], [136, 0.3], [139, 0.3], [147, 0.4], [152, 0.1]]}, {"at": "q = (2/7, 2/7, 0)", "modes_as_cm-1_and_gruneisen_parameter": [[45, 1.7], [51, 0.7], [55, 1.5], [65, 1.0], [68, 0.3], [70, 1.4], [75, 1.0], [76, 1.0], [76, 2.2], [78, 1.8], [87, 2.0], [93, 1.2], [106, 0.7], [106, 0.8], [107, 0.8], [119, 0.6], [125, 0.7], [129, 0.4], [141, 0.3], [141, 0.4], [143, 0.6]]}]}, "structure": {"cell": {"a": 4.304, "c": 42.137}, "sites": [["Sb", "6c", 0, 0, 0.1485], ["Sb", "6c", 0, 0, 0.2868], ["Te", "3a", 0, 0, 0], ["Te", "6c", 0, 0, 0.4201]], "relaxed_in": "r²SCAN+rVV10", "starting_structure": "a calculated one from the Materials Cloud three-dimensional crystals database, as copied in the data set Massive Atomic Diversity"}, "ground_state": {"method": "r²SCAN+rVV10", "program": "dft", "energy_above_hull_meV_per_atom": 6, "magnetic_order": "none"}, "notes_on_the_results": {"notes": ["The phonons are frozen waves at the 8 distinct wavevectors of a superlattice 22.4 Å across, in supercells of up to 49 atoms, with the crystal pulled and pushed by up to 0.8%. The modes that bend and part the layers lie in a small part of the zone, so our own scripts interpolate the force constants to a dense mesh, leaving out the long-range field of any polar mode. A superlattice 17.2 Å across was passed over, since its interpolated modes dip too low.", "As a check, a set that samples the zone more coarsely (the 2 distinct wavevectors of a superlattice 8.6 Å across, in supercells of up to 14 atoms) gives a mean coefficient of 16.0 × 10⁻⁶/K and a mean Grüneisen parameter of 1.17, both at 300 K. Along an axis the two sets' coefficients differ by up to 5.4 × 10⁻⁶/K.", "By 700 K its length along an axis has changed by over 1.7%, beyond which this first-order theory isn't trusted. At face value, and if the crystal stays solid, its mean coefficients in 10⁻⁶/K are 15.2 at 700 K, 15.1 at 1000 K, 15.0 at 1300 K and an average of 15.2 from 300 to 1000 K, none of which is counted as a result.", "In the coarser set of wavevectors, the Grüneisen parameters of the groups of modes differ by up to 0.62, and their mean frequencies by up to 1%.", "Modes with a negative Grüneisen parameter cancel under 1% of what the rest adds to the mean coefficient. In the coarser set that share is 0%.", "In DFT the crystal has no imaginary mode at the wavevectors that were calculated for these numbers, at the volume that it has at rest. The electrons are smeared by 0.25 eV, which can hide an instability that comes from states near the Fermi level. The crystal is stable throughout the zone in the learned potentials PET-OMAD, PET-MAD and PET-OMat, on structures that the potentials relaxed and DFT didn't.", "A separate calculation of its harmonic spectrum, by frozen waves, found no imaginary mode at its own wavevectors.", "The remaining notes are on the crystal's structure and ground state.", "The ground state's bands, in r²SCAN+rVV10, touch or overlap only slightly, and that functional can close a real gap."]}, "run_times": {"this_property": ["The learned potential PET-OMAD, relaxation, and quasi-harmonic phonons in supercells (7-atom unit cell): 75 s on 4 vCPUs (Intel Xeon).", "The learned potential PET-MAD, relaxation, and quasi-harmonic phonons in supercells (7-atom unit cell): 92 s on 4 vCPUs (Intel Xeon).", "The learned potential PET-OMat, relaxation, and quasi-harmonic phonons in supercells (7-atom unit cell): 74 s on 4 vCPUs (Intel Xeon).", "r²SCAN+rVV10 single point, 48 runs (7 atoms): from 13 s (432 k-points) to 40 s (128 k-points) on 4 vCPUs, summing to 22 min.", "r²SCAN+rVV10 single point, 316 runs: from 12 s (14 atoms, 64 k-points) to 1.9 min (49 atoms, 3×3×3 k-mesh) on 16 vCPUs (AMD EPYC), summing to 4.8 h.", "Together these used 78 vCPU-hours."]}}